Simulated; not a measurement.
{"formula": "Ti2NbCo", "space_group": "P4/mmm", "property": "relaxed structure and formation energy", "method": {"name": "r²SCAN", "program": "dft", "known_error": "On magnetic metals in our tests, it missed measured formation enthalpies by 0.08 eV per atom and volumes by 2% on average. Its competing phases and elements may have used any of our builds. Put on one zero, their energies agreed within 0.13 meV per atom in nine of ten, but about one magnetic run in fifty ended in another state."}, "notes": ["A learned potential took the relaxation's first steps, and DFT finished it. No distortion of lower symmetry was looked for, except any that an order of spins or orbitals brings, so the crystal may be unstable against one.", "The hull is built from a list of measured and predicted phases of these elements, in the same method. Most of those were relaxed by a learned potential and then loosely by DFT, which in a few left the potential's cell as it was.", "In our tests the cohesive energies of 22 transition metals missed by 0.4 eV per atom on average, and a compound carries its elements' errors in proportion.", "The states at the Fermi level are averaged over about 0.1 eV.", "The formation energy is relative to ω-Ti (lower in r²SCAN than its usual form), bcc Nb and ferromagnetic fcc Co (lower in r²SCAN than its usual form).", "Our list of phases has no other structure of this formula, so none was compared.", "r²SCAN puts the magnetic metals Cr, Fe and Co too low in energy beside many of their compounds, so one that has been made can seem unstable, most of all where that element is among its competing phases. In our tests, the formation energies of CoSb, Co₂P, Zr₂Co, HfCo₂, FeGe, FeSi and Cr₃Si lay about 0.1 to 0.2 eV per atom above measured ones, but those of Pt's alloys with Cr or Fe (CrPt₃, FePt, FePt₃ and Fe₃Pt) lay about as far below.", "r²SCAN can give a metal moments that are too large, or that the real one lacks, and can choose the wrong order."], "values": {"formation_energy_eV_per_atom": -0.159, "energy_above_hull_meV_per_atom": 45, "cohesive_energy_eV_per_atom": 5.29, "band_gap_eV": 0.0, "states_at_fermi_level_per_eV_per_atom": 0.75, "unenhanced_sommerfeld_coefficient_mJ_per_K2_per_mol_of_atoms": 1.78, "density_g_per_cm3": 6.63, "volume_Å3_per_atom": 15.49, "magnetic_order": "ferromagnetic", "kind_of_order_is_decided_in_this_method": true, "net_moment_μB_per_formula_unit": 0.85, "dimensions_of_bonding": 3, "is_polar": false, "nearest_neighbours_Å": {"Ti–Co": 2.58, "Ti–Nb": 2.91}, "neighbours": {"Ti": "4 Co at 2.58 Å, 4 Nb at 2.91 Å and 5 Ti (4 at 2.97 and 1 at 3.00 Å)", "Nb": "8 Ti at 2.91 Å and 4 Nb at 2.97 Å [cuboctahedron]", "Co": "8 Ti at 2.58 Å and 4 Co at 2.97 Å"}, "shortest_distances_of_other_pairs_Å": {"Nb–Co": 3.51}, "lowest_mixture_of_other_formulas": [{"formula": "TiCo", "space_group": "Pm-3m", "share_of_atoms": 0.5, "formation_energy_eV_per_atom": -0.408, "structure_is_from": "the Materials Project"}, {"formula": "Nb", "share_of_atoms": 0.25}, {"formula": "Ti", "share_of_atoms": 0.25}], "energy_above_that_mixture_meV_per_atom": 45}, "structure": {"cell": {"a": 2.971, "c": 7.022}, "sites": [["Ti", "2g", 0, 0, 0.2863], ["Nb", "1c", 0.5, 0.5, 0], ["Co", "1d", 0.5, 0.5, 0.5]], "relaxed_in": "r²SCAN", "before_relaxation": {"source": "a calculated one from the Alexandria database", "space_group": "P4/mmm", "cell": {"a": 3.025, "c": 6.718}, "sites": [["Ti", "2g", 0, 0, 0.2827], ["Nb", "1c", 0.5, 0.5, 0], ["Co", "1d", 0.5, 0.5, 0.5]]}}, "run_times": {"relaxation_and_ground_state": ["The learned potential PET-OMat, first guess at the structure, which DFT may not use (4 atoms): 10 s on 4 vCPUs (Intel Xeon).", "r²SCAN single point, 11 runs: from 5 s (4 atoms, 144 k-points, spin-polarised) to 27 s (16 atoms, 144 k-points, spin-polarised, light settings) on 4 vCPUs (AMD EPYC), summing to 2.0 min.", "r²SCAN single point, 4 runs (spin-polarised): from 11 s (16 atoms, 144 k-points, light settings) to 38 s (16 atoms, 968 k-points) on 16 vCPUs (AMD EPYC), summing to 85 s.", "r²SCAN relaxation (4 atoms, 576 k-points, spin-polarised, 7 steps): 19 s on 4 vCPUs (AMD EPYC).", "r²SCAN relaxation, 3 runs (spin-polarised): from 21 s (4 atoms, 3,388 k-points, 6 steps) to 25 s (8 atoms, 1,936 k-points, 6 steps) on 16 vCPUs (AMD EPYC), summing to 69 s.", "r²SCAN single point with band energies (4 atoms, 3,872 k-points, bands at 325 k-points, spin-polarised): 14 s on 16 vCPUs (AMD EPYC).", "Together these used 55 vCPU-minutes."]}}